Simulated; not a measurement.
{"formula": "Ca3Ga2Ge2", "space_group": "Immm", "property": "plasma frequency and Fermi velocity", "method": {"name": "r²SCAN", "program": "The DFT code and BoltzTraP2 26.3.1", "known_error": "In our tests on 28 metals, its plasma frequencies missed the measured ones by 13% in the median and were mostly too high, most of all in the magnets Fe and FeSn, at 1.7 and 2.6 times the measured."}, "notes": ["BoltzTraP2 interpolated the bands from 214 irreducible k-points. The sums over the Fermi surface are at 300 K, without spin–orbit coupling. The plasma frequency is Drude's, unscreened. All electrons are taken to have one mean free path λ, which isn't calculated. Correlations that make electrons heavier are left out."], "values": {"plasma_frequency_eV": 2.73, "rms_fermi_velocity_1e5_m_per_s": 5.42, "resistivity_times_mean_free_path_1e-16_ohm_m2": 36.9, "lowest_plasma_frequency_eV": 1.25, "highest_plasma_frequency_eV": 3.28, "resistivity_times_mean_free_path_along_best_axis_1e-16_ohm_m2": 22.8, "resistivity_times_mean_free_path_along_worst_axis_1e-16_ohm_m2": 190}, "structure": {"cell": {"a": 4.078, "b": 4.516, "c": 18.233}, "sites": [["Ca", "2a", 0, 0, 0], ["Ca", "4j", 0.5, 0, 0.1837], ["Ga", "4i", 0, 0, 0.434], ["Ge", "4j", 0.5, 0, 0.3554]], "relaxed_in": "r²SCAN", "starting_structure": "a calculated one from the Alexandria database"}, "ground_state": {"method": "r²SCAN", "program": "dft", "energy_above_hull_meV_per_atom": 0, "magnetic_order": "none"}, "notes_on_the_results": {"notes": ["The plasma frequency is 3.28 eV along a, 3.16 along b and 1.25 along c, with a root mean square of 2.73. On their own k-mesh, these sums have 0.23 states per eV and atom at the Fermi level.", "The resistivity times λ is 22.8 × 10⁻¹⁶ Ω m² along a, 31.1 along b and 190 along c, with a harmonic mean of 36.9."]}, "run_times": {"this_property": ["r²SCAN single point with band energies (7 atoms, 320 k-points, bands at 93 k-points): 26 s on 4 vCPUs (AMD EPYC).", "r²SCAN single point with band energies, 2 runs (7 atoms, 320 k-points): 8 s (bands at 214 k-points) and 14 s (bands at 320 k-points) on 16 vCPUs (AMD EPYC).", "BoltzTraP2, band interpolation and Boltzmann transport, 2 runs (7 atoms, 3 bands): 2 s (214 irreducible k-points) and 3 s (93 irreducible k-points) on 4 vCPUs (AMD EPYC).", "Together these used 7.9 vCPU-minutes."]}}